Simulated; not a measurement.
{"formula": "AgPd3S4", "space_group": "P4_2/m", "property": "orbital make-up of the electronic states", "method": {"name": "r²SCAN, with Löwdin's projections of the states", "program": "our DFT code", "known_error": "In our tests on 61 crystals, our DFT code and VASP agreed within 0.05 eV on a centre and 1 point on a share nine times in ten, but another choice of orbitals often changes a share by 10 to 60% of itself, and typically moves a centre by 0.1 eV, or by 0.3 for an early metal's d and 0.7 for a metal's p."}, "notes": ["Our DFT code projects the states on free atoms' orbitals, made orthogonal by Löwdin's method, and our own script averages over energy, so counts and shares are approximate.", "A shell's centre is the mean energy of the middle 80% of its filled states, over all its element's atoms, and its marks are the means around their 10% and 90% points. Its count includes its share of the bonds, so a formally empty shell has one too.", "Energies are from the Fermi level, and states are counted down to −12 eV, or −17 for S 3p. A shell may have gaps between its marks, so its centre is a mean and needn't be a level. Weight in a distant band can pull a mark far out, and the centre too.", "Densities of states are of both spins, and are converged to about 5%, except beside narrow peaks and in dips. Those at the Fermi level are averaged over about 0.1 eV, so beside a steep edge they take in its tail.", "The rest of the states lies in shells that aren't named, such as most elements' outer s, or in no orbital, as between the atoms. Most metals' empty p shells aren't projected on, so their neighbours' counts and shares take in part of that weight.", "The remaining notes are on the crystal's structure and ground state.", "r²SCAN puts Cu's and Ag's filled d levels too high, so such a compound's gap is typically 0.6 to 1.1 eV too narrow, and can close."], "structure": {"cell": {"a": 6.662, "c": 6.599}, "sites": [["Ag", "2e", 0, 0, 0.25], ["Pd", "2c", 0, 0.5, 0], ["Pd", "4j", 0.4576, 0.2728, 0], ["S", "8k", 0.1957, 0.3245, 0.2328]], "relaxed_in": "r²SCAN", "starting_structure": "a calculated one, made by putting other elements into a structure from the Materials Project or the Crystallography Open Database and relaxing it with the learned potential PET-OMat"}, "values": {"filled_shells": {"Ag 4d": {"electrons_per_atom": 9.6, "centre_eV": -4.35, "lower_mark_eV": -5.7, "upper_mark_eV": -2.9}, "Pd 4d": {"electrons_per_atom": 8.9, "centre_eV": -2.75, "lower_mark_eV": -5.5, "upper_mark_eV": -1.0}, "S 3p": {"electrons_per_atom": 4.5, "centre_eV": -3.7, "lower_mark_eV": -6.1, "upper_mark_eV": -0.9}}, "states_at_the_fermi_level_per_eV_per_atom": 0.27, "mean_states_per_eV_per_atom_in_ranges_from_the_fermi_level": {"−1.5 to 0 eV": 0.85, "−0.3 to 0 eV": 0.34, "0 to 0.3 eV": 0.19, "0 to 1.5 eV": 0.19}, "shares_at_the_fermi_level_percent": {"S 3p": 56, "Pd 4d": 23, "Ag 4d": 14, "the rest": 8}, "states_at_the_fermi_level_per_eV_per_atom_of_its_element": {"Ag 4d": 0.3, "Pd 4d": 0.17, "S 3p": 0.3}}, "ground_state": {"method": "r²SCAN", "program": "our DFT code", "energy_above_hull_meV_per_atom": 23, "magnetic_order": "none"}, "notes_on_the_results": {"notes": ["Within 1.5 eV of the Fermi level the density of states, per eV and atom and averaged over about 0.1 eV, is highest (1.43) at −1.40 eV. Within 1.5 eV of the Fermi level it is lowest (0.16) at +0.90 eV."]}, "run_times": {"this_property": ["Our DFT code, r²SCAN single point with density of states (16 atoms, 6×6×6 k-mesh, 10×10×10 k-mesh for the density of states): 35 s on 16 vCPUs (AMD EPYC)."]}}